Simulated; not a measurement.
{"formula": "HgSb4S8", "space_group": "C2/c", "property": "a calculation that gave no result", "of": "a U for most anions' p and metals' d shells, and the gap", "method": {"name": "ACBN0, starting from the crystal as relaxed in r²SCAN+rVV10", "program": "Octopus 16.4", "in_general": "ACBN0 gives most anions' p shells and most metals' filled or filling d shells a U, from their Hartree–Fock energy, self-consistently in PBEsol without spin–orbit coupling. Its orbitals aren't orthogonalised, which can change gaps by 1 eV. A magnet starts from its ground state's order, and its orbitals' states aren't searched. On 67 crystals, four magnetic, our tests missed measured gaps by 0.5 eV on average, and by up to 2.4. Our own scripts read the gaps from them."}, "notes": ["Its times may leave out other runs that it had begun."], "structure": {"cell": {"a": 21.714, "b": 3.926, "c": 30.305, "beta": 104.1}, "sites": [["Hg", "4a", 0, 0, 0], ["Hg", "4e", 0, 0.5022, 0.25], ["Sb", "8f", 0.0745, 0.0202, 0.8693], ["Sb", "8f", 0.0746, 0.4828, 0.1193], ["Sb", "8f", 0.2142, 0.4727, 0.0423], ["Sb", "8f", 0.2142, 0.0449, 0.7921], ["S", "8f", 0.0387, 0.0023, 0.672], ["S", "8f", 0.0387, 0.4982, 0.4221], ["S", "8f", 0.0924, -0.0022, 0.5596], ["S", "8f", 0.0923, 0.4999, 0.3096], ["S", "8f", 0.1822, 0.4846, 0.2286], ["S", "8f", 0.1823, 0.0059, 0.9787], ["S", "8f", 0.2225, 0.0103, 0.6486], ["S", "8f", 0.2224, 0.4933, 0.8986]], "relaxed_in": "r²SCAN+rVV10", "starting_structure": "a measured one from the Crystallography Open Database"}, "notes_on_the_results": {"notes": ["The calculation was stopped at our limit on time or memory, which doesn't show that ACBN0 fails here."]}, "run_times": {"this_calculation": ["Octopus, PBEsol ACBN0 self-consistent DFT+U ground state, unfinished (52 atoms, 16 k-points, 24×176×66 real-space grid): 61 min on 60 vCPUs (Intel Xeon)."]}}